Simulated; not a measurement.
{"formula": "CrNiAs", "space_group": "Pnma", "property": "electric field gradients and quadrupole couplings", "method": {"name": "r²SCAN", "program": "our DFT code", "known_error": "In our tests on 74 crystals, none a known magnet or with a U, 83 quadrupole couplings lay typically 10% from the measured ones, but small ones can be far off, and in four salts with nearly degenerate d orbitals Fe's Mössbauer splittings were mostly 1.6 to 3 times too large."}, "notes": ["The gradients are for atoms at rest. Vzz is the tensor's principal value of largest size. A coupling is the size of eQVzz/h, for the isotope's tabulated quadrupole moment Q (Stone, IAEA, INDC(NDS)-0833, 2021).", "The gradient at Ni is less sure than the known error says. In our repeats of gradients over 0.3 × 10²¹ V/m² that passed our other checks, our DFT code's and VASP's sizes differed by over a quarter at 17 of 48 sites of Ni and 12 of 44 of Ir, against 4% of all others.", "The gradients are those of the magnetic state, whose order, uneven filling of the orbitals or slight distortion can give a site a gradient or an asymmetry that the structure's symmetry forbids. Where it makes a site's atoms differ, the largest is given. An NQR line leaves out the hyperfine field of that order, which would split it.", "The remaining notes are on the crystal's structure and ground state.", "r²SCAN can give a metal moments that are too large, or that the real one lacks, and can choose the wrong order.", "r²SCAN's large moments on Cr made several metals' volumes over 5% too large in our tests."], "caution": "Some of these results are doubtful; see the notes after them.", "values": {"sites": {"Cr": {"Vzz_1e21_V_per_m2": -1.45, "asymmetry": 0.15, "isotope": "53Cr", "quadrupole_coupling_size_MHz": 5.25, "highest_NQR_line_MHz": 2.63}, "Ni": {"Vzz_1e21_V_per_m2": 0.76, "asymmetry": 0.58, "isotope": "61Ni", "quadrupole_coupling_size_MHz": 2.98, "highest_NQR_line_MHz": 1.57}, "As": {"Vzz_1e21_V_per_m2": 2.16, "asymmetry": 0.51, "Vzz_axis": "at 25° to its shortest bond (to Ni)", "isotope": "75As", "quadrupole_coupling_size_MHz": 16.2, "highest_NQR_line_MHz": 8.45}}}, "structure": {"cell": {"a": 6.221, "b": 3.663, "c": 7.056}, "sites": [["Cr", "4c", 0.0341, 0.25, 0.1744], ["Ni", "4c", 0.1355, 0.25, 0.5618], ["As", "4c", 0.2558, 0.25, 0.8731]], "relaxed_in": "r²SCAN", "starting_structure": "a calculated one from the Open Quantum Materials Database"}, "ground_state": {"method": "r²SCAN", "program": "our DFT code", "energy_above_hull_meV_per_atom": 0, "magnetic_order": "ferromagnetic"}, "notes_on_the_results": {"notes": ["By Löwdin's projections, As's p orbital along the axis of Vzz holds 1.31 electrons, and the two across it 1.34 each on average. These counts move charge from anions to cations, so they compare only between sites with like neighbours, and to about 0.03 electron. In our tests an imbalance of under 0.2 electron followed the gradient poorly.", "At Cr and Ni, a coarser mesh of k-points may change the gradient by up to a quarter, or by 0.04 × 10²¹ V/m² where it is small."]}, "run_times": {"this_property": ["Our DFT code, r²SCAN single point with electric field gradients, 2 runs (12 atoms, spin-polarised): 37 s (540 k-points) and 66 s (1,080 k-points) on 16 vCPUs (AMD EPYC).", "Our DFT code, r²SCAN single point (12 atoms, 540 k-points, spin-polarised): 52 s on 16 vCPUs (AMD EPYC).", "Together these used 41 vCPU-minutes."]}}